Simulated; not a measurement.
{"material": "amorphous SiO₂/largely crystalline HfO₂ with an oxide layer of Tl, at 3.6×10¹⁴ cations/cm²", "family": "thinner and thicker dipole layers between amorphous silica and largely crystalline hafnia", "design": {"dopant": "Tl", "codopant": null, "share": 50, "cations": 4}, "added_cations_1e14_per_cm2": {"Tl": 3.63}, "method": "Learned potentials made this structure. NEP89 quenched the two films, and PET-MAD relaxed them, and then, with every mass set to 25 u, melted the middle of the stack at 5000 K, held it at 3200 K for 4.5 ps, cooled it to 1400 K in 9 ps and then to 100 K, and relaxed it. r²SCAN at 500 eV (PAW, Γ point, dipole correction) then relaxed it for up to 12 steps, towards 0.12 eV/Å. Atoms tagged 0 stayed where the potentials put them, and those tagged 2 moved as one body. The undoped stacks' and crystalline oxides' values were calculated beforehand in the DFT code, with the same PAW files. A threshold shift is the vacuum step of a blank, which is the same stack with a layer of HfO₂, less this stack's. The blank's layer has as many cations as this one. What HSE06 adds to the blank is taken from a blank with eight. No cell was tested for whether bonds still join the silica to the hafnia.", "check_against_measurements": "At this dose the method failed its check. With La, Al and Y, mean shifts from the blank were 0.165 V off, where predicting no shift gives 0.166, though the three came out in the measured order. From the stack with no layer, which wasn't the check's zero, they were 0.05 V off. The measured values were interpolated or scaled from other doses, and the other elements and quantities are unchecked at this one. No measured shift was compared for Tl.", "limits": "There is no silicon channel, gate metal or fixed charge, and the layer was put at the interface by hand. The potentials have no explicit long-range electrostatics. PET-MAD's energies favour large dipoles more than r²SCAN's do, so it probably exaggerates differences between layers. The slab's free faces can set its gap. The melt's height is fixed by an assumed volume for each oxide, which the added thickness mostly repeats.", "note": "This is one small glass. Its step scatters from glass to glass by 0.6 to 1.2 V, depending on the layer, so only the mean of many is a prediction. A state's shares are as the DFT code divides it among the atoms, and another division would give other shares.", "zero_of_the_shifts": "The blank only adds HfO₂ to HfO₂, which should shift nothing, yet its vacuum step lies 0.21 ± 0.05 V from that of the stack with no layer, for an unknown cause. So the zero of these shifts is unsure by about that much, and those from the blank were mostly more negative than the measured ones.", "threshold_shift_of_all_cells_V": {"mean": -0.675, "standard_error": 0.078, "cells": 127, "mean_from_the_stack_with_no_layer": -0.463}, "r2SCAN": {"vacuum_step_hafnia_less_silica_eV": -1.214, "slab_gap_eV": 3.715, "highest_filled_state_shares": {"O": 0.61, "Si": 0.03, "Hf": 0.0, "Tl": 0.35}, "lowest_empty_state_shares": {"O": 0.37, "Si": 0.03, "Hf": 0.17, "Tl": 0.44}, "threshold_shift_V": -0.519, "largest_force_left_eV_per_angstrom": 0.12, "dopants": {"Tl": {"effective_coordination_number": 2.98, "oxygen_bond_angstrom": 2.568, "share_of_its_oxygens_on_Si": 0.8, "share_of_its_oxygens_on_Hf": 0.4}}, "Si_O_Si_bridges": 45, "oxygens_on_one_Si": 6, "O_O_bonds": 0}, "structure_from_the_learned_potentials": {"cell_angstrom": [10.5, 10.5, 28.0], "elements": "O O O O Si O O Si Si Si O O Si O O O O Si Si O O O O O Si Si O Si O O O O O Si Si Si O Si Si Si Si O O O O O O Si O O O O O O O O O O Si Si Si O O Si O O Si O O O Si O O O O O Hf O O Hf O O O O Hf O O O O O O O Hf O Hf O Hf O O Hf O O Hf Hf Hf Hf O Hf Hf O O Hf O O Hf O O O O O O Hf Hf O Hf O O O O O Hf Hf Hf O O Hf O Hf O O Hf O O O Tl Tl O O Tl Tl", "tags": "101101000001100010010001011001010111111110001101100101011110111010010001211112222122122111112211122211121112211212122121211121121212222212211222111111", "positions_angstrom": [[1.557, 6.533, 10.907], [8.428, 9.501, 7.472], [1.204, 2.729, 9.66], [1.097, 6.298, 13.737], [6.46, 1.243, 5.996], [7.583, 6.611, 11.626], [7.334, 5.438, 5.713], [0.918, 10.482, 6.51], [5.293, 10.36, 8.241], [8.407, 6.592, 6.171], [3.147, 2.494, 6.079], [8.062, 4.928, 13.587], [6.732, 7.901, 11.071], [2.041, 4.934, 6.049], [6.105, 4.55, 7.963], [6.341, 0.931, 7.588], [5.216, 10.362, 9.836], [0.314, 2.493, 8.323], [7.405, 8.448, 8.168], [1.768, 8.486, 12.632], [0.814, 1.424, 7.233], [8.409, 8.034, 5.341], [5.873, 8.886, 7.779], [4.418, 5.057, 10.239], [0.693, 5.272, 6.917], [5.3, 10.355, 11.455], [5.638, 1.398, 11.937], [3.574, 0.929, 6.124], [9.287, 2.164, 8.716], [5.405, 2.751, 9.699], [3.861, 0.274, 7.6], [3.843, 9.958, 11.992], [2.281, 0.068, 5.612], [0.498, 9.32, 9.317], [1.885, 6.876, 12.449], [0.228, 6.245, 15.095], [5.607, 5.312, 12.584], [0.536, 6.349, 9.668], [9.14, 1.352, 10.093], [7.194, 5.105, 12.283], [2.223, 9.839, 11.799], [7.872, 6.982, 7.664], [10.147, 10.115, 5.562], [5.003, 0.852, 5.326], [6.449, 9.272, 11.959], [10.337, 7.84, 9.581], [0.218, 3.897, 7.582], [6.456, 2.35, 10.868], [1.832, 9.56, 10.225], [9.927, 5.966, 6.146], [1.153, 6.205, 8.145], [5.221, 7.353, 10.851], [7.592, 0.254, 5.336], [1.468, 0.547, 12.503], [3.555, 4.084, 8.09], [7.571, 1.251, 10.406], [3.403, 6.352, 12.534], [7.183, 3.72, 11.372], [0.395, 3.563, 10.858], [6.264, 4.364, 6.331], [4.598, 6.011, 11.526], [9.911, 10.431, 9.894], [10.277, 4.953, 10.122], [4.898, 4.13, 9.003], [9.729, 2.408, 11.198], [6.743, 2.852, 5.881], [3.355, 4.049, 6.464], [1.132, 3.87, 12.206], [0.94, 9.397, 7.714], [4.732, 4.597, 5.776], [8.635, 9.6, 5.863], [7.494, 8.444, 9.768], [4.589, 9.533, 20.858], [3.208, 4.291, 18.988], [3.235, 2.541, 17.048], [3.258, 9.53, 17.056], [9.668, 4.11, 17.195], [7.358, 0.787, 22.618], [2.06, 9.531, 20.652], [0.818, 2.533, 22.241], [7.357, 7.789, 22.63], [5.954, 7.771, 18.817], [7.357, 4.282, 22.624], [4.914, 4.287, 22.667], [1.828, 2.551, 18.481], [4.914, 7.781, 22.669], [4.593, 2.535, 20.853], [8.452, 4.212, 18.974], [5.948, 4.287, 18.843], [5.678, 2.527, 16.993], [3.372, 6.018, 17.057], [8.456, 7.832, 18.962], [6.062, 2.534, 22.247], [9.836, 9.533, 20.861], [1.884, 6.113, 18.44], [8.457, 0.785, 19.013], [4.515, 0.776, 17.42], [4.915, 0.786, 22.669], [7.308, 6.042, 20.669], [6.061, 9.533, 22.25], [9.649, 7.477, 15.134], [0.693, 7.796, 18.745], [9.763, 0.767, 17.449], [0.812, 6.034, 22.243], [7.074, 2.529, 18.543], [9.752, 7.909, 17.246], [0.429, 2.394, 16.954], [3.474, 7.784, 21.138], [6.057, 6.034, 22.25], [0.727, 4.409, 18.459], [8.44, 2.459, 17.014], [8.721, 7.785, 21.152], [5.812, 6.016, 16.966], [7.307, 9.535, 20.665], [4.54, 4.277, 17.441], [4.591, 6.036, 20.85], [10.17, 4.287, 22.672], [10.229, 4.721, 15.342], [2.111, 7.787, 22.616], [3.221, 0.796, 18.98], [9.837, 6.037, 20.857], [7.179, 6.023, 18.543], [4.556, 7.79, 17.409], [8.471, 9.587, 17.028], [3.477, 4.285, 21.135], [5.937, 0.77, 18.83], [0.706, 0.783, 18.869], [2.064, 2.536, 20.652], [5.699, 9.532, 16.969], [2.111, 4.281, 22.609], [1.834, 9.542, 18.508], [3.479, 0.784, 21.136], [8.725, 4.286, 21.15], [10.17, 0.785, 22.67], [9.84, 2.537, 20.858], [0.816, 9.531, 22.242], [3.239, 7.785, 18.972], [8.728, 0.785, 21.147], [2.11, 0.782, 22.606], [8.687, 6.013, 17.184], [7.094, 9.521, 18.529], [2.061, 6.04, 20.656], [10.168, 7.782, 22.674], [7.313, 2.54, 20.663], [9.377, 2.928, 13.801], [2.72, 2.554, 13.343], [0.89, 6.587, 16.585], [0.459, 9.643, 16.942], [10.241, 10.035, 13.894], [7.19, 7.039, 14.736]]}, "structure_after_r2SCAN": {"cell_angstrom": [10.5, 10.5, 28.0], "elements": "O O O O Si O O Si Si Si O O Si O O O O Si Si O O O O O Si Si O Si O O O O O Si Si Si O Si Si Si Si O O O O O O Si O O O O O O O O O O Si Si Si O O Si O O Si O O O Si O O O O O Hf O O Hf O O O O Hf O O O O O O O Hf O Hf O Hf O O Hf O O Hf Hf Hf Hf O Hf Hf O O Hf O O Hf O O O O O O Hf Hf O Hf O O O O O Hf Hf Hf O O Hf O Hf O O Hf O O O Tl Tl O O Tl Tl", "tags": "101101000001100010010001011001010111111110001101100101011110111010010001211112222122122111112211122211121112211212122121211121121212222212211222111111", "positions_angstrom": [[1.666, 6.495, 10.874], [8.428, 9.501, 7.472], [1.206, 2.728, 9.656], [1.309, 6.304, 13.709], [6.46, 1.243, 5.996], [7.678, 6.63, 11.606], [7.334, 5.438, 5.713], [0.918, 10.482, 6.51], [5.293, 10.36, 8.241], [8.407, 6.592, 6.171], [3.147, 2.494, 6.079], [8.193, 4.916, 13.524], [6.815, 7.916, 11.052], [2.041, 4.934, 6.049], [6.105, 4.55, 7.963], [6.341, 0.931, 7.588], [5.229, 10.364, 9.835], [0.314, 2.493, 8.323], [7.405, 8.448, 8.168], [1.768, 8.51, 12.551], [0.814, 1.424, 7.233], [8.409, 8.034, 5.341], [5.873, 8.886, 7.779], [4.437, 5.046, 10.252], [0.693, 5.272, 6.917], [5.332, 10.359, 11.449], [5.666, 1.403, 11.931], [3.574, 0.929, 6.124], [9.287, 2.164, 8.716], [5.412, 2.749, 9.694], [3.861, 0.274, 7.6], [3.876, 9.959, 11.996], [2.281, 0.068, 5.612], [0.534, 9.329, 9.32], [2.005, 6.916, 12.394], [0.521, 6.364, 15.107], [5.706, 5.351, 12.565], [0.586, 6.343, 9.683], [9.157, 1.355, 10.096], [7.287, 5.111, 12.249], [2.26, 9.868, 11.763], [7.872, 6.982, 7.664], [10.147, 10.115, 5.562], [5.003, 0.852, 5.326], [6.479, 9.27, 11.951], [10.403, 7.845, 9.636], [0.218, 3.897, 7.582], [6.48, 2.355, 10.853], [1.89, 9.603, 10.183], [9.927, 5.966, 6.146], [1.153, 6.205, 8.145], [5.342, 7.33, 10.744], [7.592, 0.254, 5.336], [1.487, 0.572, 12.452], [3.555, 4.084, 8.09], [7.589, 1.244, 10.403], [3.546, 6.489, 12.485], [7.212, 3.729, 11.336], [0.416, 3.55, 10.87], [6.264, 4.364, 6.331], [4.706, 6.036, 11.489], [9.939, 10.432, 9.907], [10.312, 4.962, 10.155], [4.898, 4.13, 9.003], [9.744, 2.402, 11.21], [6.743, 2.852, 5.881], [3.355, 4.049, 6.464], [1.173, 3.842, 12.213], [0.94, 9.397, 7.714], [4.732, 4.597, 5.776], [8.635, 9.6, 5.863], [7.568, 8.487, 9.76], [5.053, 9.768, 20.864], [3.683, 4.522, 18.988], [3.7, 2.777, 17.051], [3.716, 9.763, 17.065], [10.129, 4.348, 17.256], [7.822, 1.022, 22.624], [2.524, 9.767, 20.658], [1.282, 2.769, 22.246], [7.822, 8.024, 22.636], [6.412, 8.012, 18.827], [7.822, 4.517, 22.63], [5.378, 4.523, 22.672], [2.303, 2.784, 18.491], [5.378, 8.017, 22.675], [5.057, 2.771, 20.859], [8.908, 4.448, 18.996], [6.404, 4.526, 18.837], [6.146, 2.764, 16.998], [3.815, 6.264, 17.06], [8.924, 8.085, 18.964], [6.527, 2.769, 22.253], [10.3, 9.768, 20.867], [2.343, 6.326, 18.444], [8.923, 1.013, 19.018], [4.982, 1.013, 17.42], [5.38, 1.021, 22.675], [7.773, 6.277, 20.675], [6.525, 9.768, 22.256], [10.042, 7.679, 15.145], [1.164, 8.001, 18.703], [10.243, 1.001, 17.464], [1.277, 6.269, 22.249], [7.529, 2.762, 18.549], [10.198, 8.143, 17.241], [0.898, 2.644, 16.977], [3.939, 8.019, 21.144], [6.521, 6.27, 22.256], [1.193, 4.627, 18.521], [8.907, 2.702, 17.045], [9.186, 8.021, 21.157], [6.263, 6.263, 16.967], [7.772, 9.77, 20.671], [5.003, 4.512, 17.43], [5.056, 6.271, 20.856], [10.634, 4.523, 22.677], [10.409, 4.876, 15.324], [2.575, 8.022, 22.622], [3.69, 1.031, 18.978], [10.302, 6.272, 20.863], [7.618, 6.267, 18.558], [5.011, 8.033, 17.422], [8.931, 9.827, 17.02], [3.942, 4.52, 21.141], [6.398, 1.007, 18.831], [1.173, 1.015, 18.879], [2.528, 2.772, 20.658], [6.163, 9.766, 16.979], [2.575, 4.516, 22.615], [2.298, 9.769, 18.507], [3.944, 1.019, 21.141], [9.19, 4.521, 21.156], [10.635, 1.02, 22.675], [10.304, 2.773, 20.863], [1.28, 9.767, 22.248], [3.698, 8.02, 18.982], [9.192, 1.02, 21.153], [2.575, 1.017, 22.612], [9.113, 6.25, 17.221], [7.561, 9.763, 18.526], [2.526, 6.276, 20.662], [10.633, 8.017, 22.68], [7.777, 2.775, 20.669], [9.535, 2.983, 13.911], [2.739, 2.499, 13.345], [1.251, 6.644, 16.574], [0.918, 9.866, 16.962], [10.019, 9.979, 13.428], [7.575, 7.099, 14.701]]}, "run_times": ["melt and quench of 2 cells with the learned potential PET-MAD, 64 runs (150 atoms): 1,851 to 4,333 s each on 4 vCPUs (AMD EPYC, Intel Xeon).", "r²SCAN relaxation, 127 runs (150 atoms): 107 to 1,980 s each on 16 vCPUs (AMD EPYC, Intel Xeon).", "HSE06 single point, 4 runs (150 atoms): 478 to 861 s each on 16 vCPUs (AMD EPYC, Intel Xeon)."]}